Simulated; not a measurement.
{"formula": "La2SiO5", "space_group": "C2/c", "property": "point defect", "of": {"defect": "P on Si's site", "site": ["Si", "8f", 0.1683, 0.4023, 0.5595]}, "method": {"name": "r²SCAN supercell at one k-point, searched from several starting structures in PBEsol, corrected for its size, and set against HSE06's band edges", "program": "VASP 6.6.1, with our DFT code for the band edges and the permittivity, and pydefect 0.10.1 for the correction"}, "notes": ["The remaining notes are on the crystal's structure and ground state.", "The gap in r²SCAN is typically 20 to 30% too narrow, by our tests."], "caution": "Some of these results are doubtful; see the notes after them.", "values": {"host_band_gap_eV": 5.57, "stable_charges": [1, -1], "further_charges_may_be_stable": true, "transition_levels": [{"charges": "+1/-1", "above_valence_band_eV": 4.77, "below_conduction_band_eV": 0.8}], "formation_energy_with_fermi_level_at_valence_band_top_eV": {"+1": -3.44, "-1": 6.1}, "formation_energy_with_fermi_level_in_mid_gap_eV": -0.65, "growth_for_these_energies": {"favours_the_defect": "most", "chemical_potentials_from_elements_at_0_K_eV": {"P": -0.36, "Si": -1.78}, "in_equilibrium_with": ["the phases into which the crystal would decompose, in its place", "solid La₄SiO₈ (structure by analogy)", "solid La₂Si₂O₇ from the Materials Project", "solid La₄P₃O₄ (structure by analogy)", "solid LaPO₄ from the Materials Project"]}}, "structure": {"cell": {"a": 11.433, "b": 11.853, "c": 11.655, "beta": 98.8}, "sites": [["La", "8f", 0.0253, 0.1383, 0.4294], ["La", "8f", 0.1411, 0.3571, 0.9302], ["La", "8f", 0.1915, 0.3327, 0.2575], ["Si", "4e", 0, 0.8725, 0.25], ["Si", "8f", 0.1683, 0.4023, 0.5595], ["O", "4e", 0, 0.248, 0.25], ["O", "8f", 0.0217, 0.0514, 0.637], ["O", "8f", 0.0595, 0.3123, 0.5389], ["O", "8f", 0.1155, 0.2077, 0.7898], ["O", "8f", 0.1293, 0.4818, 0.1197], ["O", "8f", 0.1659, 0.22, 0.0767], ["O", "8f", 0.2047, 0.4439, 0.4344], ["O", "8f", 0.2159, 0.1567, 0.3661]], "relaxed_in": "r²SCAN", "starting_structure": "a calculated one from the Materials Project"}, "ground_state": {"method": "r²SCAN", "program": "our DFT code", "energy_above_hull_meV_per_atom": 76, "magnetic_order": "none"}, "notes_on_the_results": {"notes": ["Charges from +1 to −1 were calculated, in a supercell of 96 atoms whose images lie 11.4 Å apart. There, at one mean-value k-point, away from Γ, VASP relaxed 13 defect structures with PBEsol, and then, with r²SCAN, the best at each charge that the defect held. A relaxation stops, often at its first step in the second functional, once it is predicted to gain under 4 meV more in the first or 8 meV in the second, and that gain is counted. One that runs out of steps may have up to 50 meV left. The size correction (after Kumagai and Oba) uses a static permittivity of 11.6 to 15.0 by axis. Of two sites it is on the one that is lowest at a charge of +1, by 0.03 eV in PBEsol. Its other charges were started only there, and on another site its levels may differ.", "Aligned by the mean electrostatic potential, HSE06's valence-band top lies 0.71 eV below r²SCAN's, and its conduction-band bottom 0.34 eV above r²SCAN's, whose gap is 4.51 eV with the supercell's settings. Unless it is said below, a deep level stays put while those edges move, so its depth changes by that edge's shift.", "The level (+1/−1) takes more than one electron at once, but there the charge 0 lies 0.03 eV higher with its electron self-trapped (and its self-interaction taken out), so near that a negative U isn't shown.", "At a charge of +1, it has 4 O at 1.54 Å, where Si had 4 O at 1.62 to 1.65 Å. At a charge of −1, it has 3 O at 1.59 Å, where Si had 4 O at 1.62 to 1.65 Å (of which 1 O is now 2.87 Å away), and lies 0.3 Å off the site, and one O atom has moved 1.4 Å away from the defect's site.", "These energies put the crystal 42 meV per atom above its competing phases of other formulas, so it is taken as level with them, which narrows the chemical potentials' range or fixes them.", "The following capture's numbers are only for information, and aren't settled, since one of its two states is never stable. At a charge of 0 the defect can capture a hole from the valence-band top, which frees 4.80 eV. The atoms then move, by 4.1 amu^½ Å in mass-weighted distance, and give 0.95 eV to phonons, so the emission peaks at 3.86 eV. Of that relaxation, 0.35 eV is the correction for the cell's size, mostly for the ions' polarisation beyond it. The motion and its forces are only those within the cell. By the forces that set off that motion, the phonons' mean energy is 47 meV, and so the Huang–Rhys factor is 20. That makes the band 0.50 eV wide at half its height in the cold, and 0.59 eV at 300 K. The two states' parabolas cross 3.9 eV up, which is the classical barrier to capture without light. Any error in HSE06's gap passes into these energies. This capture is at the level (+1/0), 4.80 eV above the valence-band top and 0.77 eV below the conduction-band bottom. That isn't among the levels above, since the state at a charge of 0 misses being stable by 0.03 eV where it comes nearest. In that state the electron traps itself. It is shared by two La, which close from 4.87 to 4.65 Å and hold 36% and 21% of its orbital. Farther out, two O at 3.63 to 4.06 Å move most, by 0.24 to 0.27 Å.", "Much of the conduction-band bottom lies on La, whose 4f levels r²SCAN misplaces, so the defect's levels are less sure than usual.", "With the Fermi level at the valence-band top, the formation energy is 1.36 eV at a charge of 0. By these runs that charge is never stable.", "O₂ is taken as no richer than at 1000 K and 1 bar, and all else is at 0 K. With the Fermi level less than 3.44 eV above the valence-band top its energy is below zero, so it would form until it had pushed the Fermi level back.", "Only the nearest neighbours are listed, so longer bonds may be left out. HSE06 often makes so wide a gap too narrow, by a few tenths of an eV or, in the widest, by over 2 eV, so levels may lie further from one edge or both than is given, and one just inside the true gap may be missed. The edges' error also passes into the formation energies of charged states, and of those with a shallow or localised carrier.", "The remaining notes are on the crystal's structure and ground state.", "The crystal lies 76 meV per atom above another structure of this formula, one from the Materials Project in space group P2_1/c."], "on_the_method": {"known_error": "Twenty donors' levels were 0.15 eV from measured ones on average, but the seven deeper than 0.1 eV were 0.4 off and the worst 1.4; formation energies were 0.5 eV off for Schottky and Frenkel pairs, nearly all in halides, and a like calculation of neutral oxygen vacancies was 0.8 eV off."}}, "run_times": {"this_property": ["Our DFT code, r²SCAN single point (48 atoms, 16 k-points): 11 s on 16 vCPUs (AMD EPYC).", "Our DFT code, HSE06 single point (48 atoms, 8 k-points): 3.7 min on 32 vCPUs (AMD EPYC).", "Our DFT code, r²SCAN single point with band energies (48 atoms, 30 k-points, bands at 4 k-points): 18 s on 16 vCPUs (AMD EPYC).", "Our DFT code, r²SCAN DFPT Γ-point phonons, permittivity and Born charges with their ground state (48 atoms, 16 k-points, further k-points of its own for the field's response): 2.8 min on 16 vCPUs (AMD EPYC).", "pydefect, finite-size charge corrections, 20 runs: 2 to 8 s each on 4 vCPUs (AMD EPYC), summing to 62 s.", "Its runs, timed or not, include those on the perfect crystal, and any on an element, but not those behind its hull of competing phases."]}}